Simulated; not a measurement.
{"material": "V on AlN(000-1)", "family": "contacts to nitride semiconductors", "design": {"semiconductor": "AlN", "face": "(000-1)", "contact": "V"}, "name": "V on AlN(000-1)", "semiconductor": "AlN", "semiconductor_face": "(000-1)", "contact": "V", "contact_structure": "bcc", "contact_space_group": "Im-3m", "spin": "none, so any magnetic order is left out", "terminating_element": null, "segregated_element": null, "method": "Periodic cells of alternating semiconductor and contact, each with two interfaces and its own orientation of the contact, which takes the strain. The learned potential PET-MAD chose each cell's endings and arrangement. Our DFT code then relaxed all but the semiconductor's middle in r²SCAN (PAW, 480 eV). A barrier joins r²SCAN's Fermi level to the bulk's HSE06 band edges through the electrostatic potential in that middle, with spin–orbit coupling in the valence edge. It is the named face's, and the interface energy is the mean of that face's and the opposite one's. The interface energy is against the bulk semiconductor and the strained contact, whose strain energy is the learned potential's, at the chemical potentials given, which are in the middle of any range that is left free, and against the pure element for any added atoms. That with no reservoir has each cell at the potentials that favour it least, of those that the two crystals allow. A relaxation has settled once its forces are under 0.12 eV/Å and the next step promises under 0.03 eV, or once they are under 0.35 eV/Å and two steps have gained under 0.03 eV.", "check_against_measurements": {"summary": "This method failed its comparison with measurements on such contacts. Against published electron barriers of 13 contacts on GaN and AlN, it was 1.16 eV off (root mean square), though studies of n-type and p-type layers differ by more than that among themselves. Within one study, the difference between two contacts was 1.00 eV off, which is worse than the 0.42 eV of predicting none. AlGaN₂, BN, most compounds and interface energies are unchecked. That comparison came before the search was made to favour stoichiometric faces, and a rerun of most of its cases was still worse than predicting none. The calculated gaps of GaN and AlN are 3.15 and 5.61 eV, against a measured 3.43 (Liu et al., MRS Proceedings) and 6.02 (Physical Review B 82, 075208, 2010). So these values are this method's, and aren't known to be a real contact's.", "properties": {}}, "notes": ["on this polar face the barrier is rough, as the potential's slope in the semiconductor's middle is followed in a straight line to the face", "every interface is clean and at 0 K; the search lets the outer 3 to 4 Å of each crystal mix, which for a reactive metal can take up most or all of the contact, as that may be only 11 Å thick", "the search is short and can miss the lowest arrangement, and the barriers have no image lowering or band bending", "the k-mesh is shifted to leave out the zone's centre, so states at a band's very edge aren't sampled; a negative barrier means that the Fermi level lies in the band, and its size is rough", "VASP supplied the band edges' small steps from the k-mesh to the true extrema, and the spin–orbit shift", "in choosing the cells, any more or less N than a stoichiometric face has was priced at whichever end of the semiconductor's range of chemical potentials favours it least", "the search could add or remove outer atoms, so the element that meets the contact needn't be the one that usually ends this face"], "electron_barrier_eV": 1.66, "hole_barrier_eV": 3.95, "hse06_band_gap_eV": 5.61, "interface_energy_J_per_m2": 2.04, "interface_energy_with_no_reservoir_J_per_m2": 2.31, "values_are": "means over the cells", "cells_without_a_result": 0, "barrier_standard_error_eV": 0.14, "barrier_standard_error_is": "from the 0.27 eV by which such a contact's cells usually scatter", "chemical_potentials_against_the_elements_eV": {"Al": -1.63, "N": -1.63, "V": 0.0}, "cells": [{"contact_face": "(110)", "contact_strains_percent": [6.3, 4.2], "area_angstrom2": 41.8, "formula": "Al45N47V42", "electron_barrier_eV": 1.58, "hole_barrier_eV": 4.03, "interface_energy_J_per_m2": 1.61, "rough_electron_barrier_at_the_opposite_face_eV": 2.7, "k_mesh": [6, 4, 1], "largest_force_eV_per_angstrom": 0.09, "relaxation_settled": true, "thickest_mixed_layer_angstrom": 1.2, "contact_atoms": 42, "contact_atoms_over_3.6_angstrom_from_the_semiconductors": 21, "structure_from_the_learned_potential": {"lattice_angstrom": [[4.659, 2.69, 0.0], [-6.212, 5.38, 0.0], [0.256, 1.962, 36.684]], "species": ["V", "V", "V", "V", "V", "V", "V", "V", "V", "V", "V", "V", "N", "Al", "Al", "Al", "Al", "Al", "N", "N", "N", "N", "N", "Al", "Al", "Al", "Al", "Al", "N", "N", "N", "N", "N", "Al", "Al", "Al", "Al", "Al", "N", "N", "N", "N", "N", "Al", "Al", "Al", "Al", "Al", "N", "N", "N", "N", "N", "Al", "Al", "Al", "Al", "Al", "N", "N", "N", "N", "N", "Al", "Al", "Al", "Al", "Al", "N", "N", "N", "N", "N", "Al", "Al", "Al", "Al", "Al", "N", "N", "N", "N", "N", "Al", "Al", "Al", "Al", "Al", "N", "N", "N", "N", "N", "Al", "Al", "Al", "Al", "Al", "N", "N", "N", "N", "N", "V", "V", "V", "V", "V", "V", "N", "V", "V", "V", "V", "V", "V", "V", "V", "V", "V", "V", "V", "V", "V", "V", "V", "V", "V", "V", "V", "V", "V", "V", "V"], "cartesian_positions_angstrom": [[-2.869, 3.51, -14.634], [-2.67, 6.697, -14.608], [-0.514, 4.882, -14.584], [-5.002, 5.334, -14.584], [-0.803, 1.741, -14.519], [1.506, 3.047, -14.43], [-2.731, 5.081, -12.915], [-0.49, 6.533, -12.698], [3.544, 3.036, -12.642], [1.728, 5.065, -12.595], [-0.465, 3.463, -12.546], [1.38, 1.1, -12.393], [1.54, 3.062, -12.274], [1.559, 2.772, -10.262], [0.002, 5.381, -10.264], [-3.096, 5.345, -10.276], [-1.524, 8.027, -10.25], [-1.582, 2.677, -10.218], [1.564, 0.952, -9.756], [-0.013, 3.588, -9.687], [3.122, 3.568, -9.66], [-1.545, 6.257, -9.646], [-3.119, 3.57, -9.597], [1.558, 0.912, -7.773], [-0.007, 3.587, -7.74], [3.112, 3.58, -7.738], [-1.548, 6.268, -7.739], [-3.114, 3.581, -7.712], [-6.196, 5.381, -7.195], [1.551, 2.692, -7.19], [-3.115, 5.39, -7.184], [-1.55, 2.682, -7.174], [-0.006, 5.368, -7.159], [-3.109, 5.384, -5.264], [-1.55, 2.687, -5.259], [-0.002, 5.376, -5.253], [0.007, 0.001, -5.269], [1.552, 2.688, -5.266], [1.552, 0.898, -4.688], [-3.105, 3.588, -4.692], [-1.555, 6.278, -4.69], [3.107, 3.581, -4.694], [0.002, 3.582, -4.685], [1.553, 0.897, -2.781], [-3.106, 3.586, -2.781], [-1.553, 6.276, -2.781], [3.106, 3.586, -2.781], [0.0, 3.586, -2.781], [-3.106, 5.38, -2.193], [-1.553, 2.69, -2.193], [0.0, 5.38, -2.193], [0.0, 0.0, -2.193], [1.553, 2.69, -2.193], [-3.106, 5.38, -0.294], [-1.553, 2.69, -0.294], [0.0, 5.38, -0.294], [0.0, 0.0, -0.294], [1.553, 2.69, -0.294], [1.553, 0.897, 0.294], [-3.106, 3.586, 0.294], [-1.553, 6.276, 0.294], [3.106, 3.586, 0.294], [0.0, 3.586, 0.294], [1.553, 0.897, 2.193], [-3.106, 3.586, 2.193], [-1.553, 6.276, 2.193], [3.106, 3.586, 2.193], [0.0, 3.586, 2.193], [-3.106, 5.38, 2.781], [-1.553, 2.69, 2.781], [0.0, 5.38, 2.781], [0.0, 0.0, 2.781], [1.553, 2.69, 2.781], [-3.106, 5.381, 4.671], [-1.551, 2.688, 4.664], [0.003, 5.379, 4.669], [0.0, 0.004, 4.667], [1.554, 2.69, 4.666], [1.549, 0.902, 5.292], [-3.1, 3.583, 5.287], [-1.55, 6.281, 5.278], [3.103, 3.586, 5.292], [-0.0, 3.581, 5.287], [-1.557, 6.281, 7.151], [0.001, 3.576, 7.16], [-3.095, 3.586, 7.163], [3.101, 3.588, 7.169], [1.55, 0.904, 7.172], [-3.104, 5.384, 7.76], [-0.002, 5.37, 7.763], [4.648, 2.695, 7.801], [-1.539, 2.68, 7.823], [1.552, 2.703, 7.823], [0.034, 5.391, 9.603], [-3.102, 5.374, 9.627], [-6.201, 5.379, 9.661], [-1.569, 2.697, 9.696], [1.536, 2.685, 9.698], [-3.114, 3.601, 10.198], [-4.642, 6.27, 10.236], [-1.551, 6.267, 10.274], [-0.004, 3.599, 10.432], [3.092, 3.56, 10.463], [-1.031, 5.14, 11.957], [-2.598, 7.202, 12.041], [-0.719, 2.108, 12.171], [-2.955, 3.798, 12.205], [-4.858, 5.848, 12.19], [1.575, 3.626, 12.248], [0.519, 5.106, 13.058], [-0.359, 6.694, 14.051], [1.493, 1.929, 14.115], [3.849, 3.215, 14.122], [-0.582, 3.728, 14.138], [-2.708, 5.495, 14.149], [1.902, 4.984, 14.391], [-0.456, 5.247, 16.194], [1.619, 3.385, 16.214], [-2.493, 7.025, 16.137], [-2.775, 3.931, 16.201], [-0.68, 2.086, 16.202], [-4.826, 5.66, 16.129], [-0.569, 3.676, 18.176], [1.498, 1.862, 18.141], [-2.642, 5.457, 18.148], [1.765, 5.011, 18.14], [3.838, 3.207, 18.147], [-0.312, 6.8, 18.156], [-0.738, 2.106, 20.146], [-4.849, 5.69, 20.101], [-2.757, 3.867, 20.132], [1.62, 3.459, 20.138], [-2.504, 7.038, 20.094], [-0.386, 5.22, 20.15]]}, "structure_relaxed_in_r2scan": {"lattice_angstrom": [[4.659, 2.69, 0.0], [-6.212, 5.38, 0.0], [0.284, 2.015, 36.597]], "species": ["V", "V", "V", "V", "V", "V", "V", "V", "V", "V", "V", "V", "N", "Al", "Al", "Al", "Al", "Al", "N", "N", "N", "N", "N", "Al", "Al", "Al", "Al", "Al", "N", "N", "N", "N", "N", "Al", "Al", "Al", "Al", "Al", "N", "N", "N", "N", "N", "Al", "Al", "Al", "Al", "Al", "N", "N", "N", "N", "N", "Al", "Al", "Al", "Al", "Al", "N", "N", "N", "N", "N", "Al", "Al", "Al", "Al", "Al", "N", "N", "N", "N", "N", "Al", "Al", "Al", "Al", "Al", "N", "N", "N", "N", "N", "Al", "Al", "Al", "Al", "Al", "N", "N", "N", "N", "N", "Al", "Al", "Al", "Al", "Al", "N", "N", "N", "N", "N", "V", "V", "V", "V", "V", "V", "N", "V", "V", "V", "V", "V", "V", "V", "V", "V", "V", "V", "V", "V", "V", "V", "V", "V", "V", "V", "V", "V", "V", "V", "V"], "cartesian_positions_angstrom": [[-2.895, 3.419, -14.716], [-2.678, 6.608, -14.671], [-0.562, 4.795, -14.667], [-5.014, 5.253, -14.652], [-0.828, 1.656, -14.624], [1.488, 2.956, -14.524], [-2.731, 4.901, -12.946], [-0.576, 6.456, -12.779], [3.52, 3.005, -12.732], [1.642, 4.968, -12.71], [-0.49, 3.304, -12.724], [1.392, 1.062, -12.559], [1.52, 3.006, -12.304], [1.546, 2.748, -10.286], [0.002, 5.381, -10.293], [-3.115, 5.373, -10.322], [-1.524, 8.044, -10.291], [-1.582, 2.693, -10.282], [1.555, 0.945, -9.717], [-0.012, 3.587, -9.681], [3.11, 3.574, -9.678], [-1.547, 6.266, -9.657], [-3.115, 3.586, -9.616], [1.558, 0.912, -7.789], [-0.006, 3.589, -7.77], [3.113, 3.585, -7.773], [-1.547, 6.273, -7.766], [-3.109, 3.587, -7.743], [-6.2, 5.384, -7.184], [1.553, 2.697, -7.18], [-3.112, 5.391, -7.172], [-1.548, 2.685, -7.167], [-0.003, 5.374, -7.158], [-3.108, 5.386, -5.274], [-1.55, 2.689, -5.272], [-0.001, 5.379, -5.268], [0.004, 0.004, -5.28], [1.554, 2.692, -5.278], [1.553, 0.9, -4.677], [-3.104, 3.589, -4.679], [-1.553, 6.28, -4.678], [3.108, 3.585, -4.679], [0.002, 3.586, -4.675], [1.553, 0.897, -2.781], [-3.106, 3.586, -2.781], [-1.553, 6.276, -2.781], [3.106, 3.586, -2.781], [0.0, 3.586, -2.781], [-3.106, 5.38, -2.193], [-1.553, 2.69, -2.193], [0.0, 5.38, -2.193], [0.0, 0.0, -2.193], [1.553, 2.69, -2.193], [-3.106, 5.38, -0.294], [-1.553, 2.69, -0.294], [0.0, 5.38, -0.294], [0.0, 0.0, -0.294], [1.553, 2.69, -0.294], [1.553, 0.897, 0.294], [-3.106, 3.586, 0.294], [-1.553, 6.276, 0.294], [3.106, 3.586, 0.294], [0.0, 3.586, 0.294], [1.553, 0.897, 2.193], [-3.106, 3.586, 2.193], [-1.553, 6.276, 2.193], [3.106, 3.586, 2.193], [0.0, 3.586, 2.193], [-3.106, 5.38, 2.781], [-1.553, 2.69, 2.781], [0.0, 5.38, 2.781], [0.0, 0.0, 2.781], [1.553, 2.69, 2.781], [-3.107, 5.383, 4.682], [-1.553, 2.69, 4.674], [0.003, 5.382, 4.68], [-0.002, 0.007, 4.674], [1.552, 2.691, 4.676], [1.548, 0.902, 5.278], [-3.099, 3.588, 5.274], [-1.55, 6.286, 5.261], [3.102, 3.588, 5.278], [-0.001, 3.584, 5.271], [-1.558, 6.29, 7.15], [-0.001, 3.578, 7.165], [-3.09, 3.59, 7.174], [3.101, 3.592, 7.175], [1.547, 0.908, 7.18], [-3.103, 5.395, 7.725], [-0.006, 5.378, 7.718], [4.647, 2.696, 7.779], [-1.538, 2.681, 7.796], [1.552, 2.705, 7.79], [0.037, 5.398, 9.58], [-3.106, 5.395, 9.62], [-6.207, 5.386, 9.676], [-1.564, 2.697, 9.716], [1.535, 2.689, 9.696], [-3.118, 3.623, 10.127], [-4.643, 6.272, 10.206], [-1.545, 6.253, 10.254], [0.006, 3.625, 10.358], [3.084, 3.558, 10.417], [-1.022, 4.996, 11.897], [-2.463, 7.206, 12.051], [-0.79, 2.03, 12.205], [-2.973, 3.701, 12.136], [-4.825, 5.778, 12.154], [1.591, 3.623, 12.256], [0.487, 5.086, 13.054], [-0.366, 6.669, 14.006], [1.503, 1.903, 14.048], [3.855, 3.204, 14.114], [-0.586, 3.7, 14.141], [-2.707, 5.459, 14.073], [1.894, 4.958, 14.37], [-0.449, 5.248, 16.148], [1.631, 3.333, 16.159], [-2.476, 6.976, 16.057], [-2.775, 3.933, 16.162], [-0.683, 2.044, 16.15], [-4.821, 5.648, 16.066], [-0.56, 3.638, 18.085], [1.513, 1.812, 18.038], [-2.63, 5.429, 18.068], [1.777, 4.978, 18.054], [3.853, 3.166, 18.032], [-0.3, 6.76, 18.045], [-0.727, 2.06, 20.009], [-4.858, 5.66, 19.968], [-2.751, 3.816, 20.001], [1.644, 3.415, 19.994], [-2.491, 7.022, 19.957], [-0.384, 5.183, 19.997]]}}, {"contact_face": "(110)", "contact_strains_percent": [1.5, -4.8], "area_angstrom2": 66.8, "formula": "Al72N73V77", "electron_barrier_eV": 1.46, "hole_barrier_eV": 4.15, "interface_energy_J_per_m2": 2.03, "rough_electron_barrier_at_the_opposite_face_eV": 3.01, "k_mesh": [4, 4, 1], "largest_force_eV_per_angstrom": 0.102, "relaxation_settled": true, "thickest_mixed_layer_angstrom": 0.0, "contact_atoms": 77, "contact_atoms_over_3.6_angstrom_from_the_semiconductors": 52, "structure_from_the_learned_potential": {"lattice_angstrom": [[6.212, 0.0, 0.0], [0.0, 10.759, 0.0], [-0.907, -3.299, 37.961]], "species": ["V", "V", "V", "V", "V", "V", "V", "V", "V", "V", "V", "V", "V", "V", "V", "V", "V", "V", "V", "V", "V", "V", "N", "Al", "Al", "Al", "Al", "Al", "Al", "Al", "Al", "N", "N", "N", "N", "N", "N", "N", "N", "Al", "Al", "Al", "Al", "Al", "Al", "Al", "Al", "N", "N", "N", "N", "N", "N", "N", "N", "Al", "Al", "Al", "Al", "Al", "Al", "Al", "Al", "N", "N", "N", "N", "N", "N", "N", "N", "Al", "Al", "Al", "Al", "Al", "Al", "Al", "Al", "N", "N", "N", "N", "N", "N", "N", "N", "Al", "Al", "Al", "Al", "Al", "Al", "Al", "Al", "N", "N", "N", "N", "N", "N", "N", "N", "Al", "Al", "Al", "Al", "Al", "Al", "Al", "Al", "N", "N", "N", "N", "N", "N", "N", "N", "Al", "Al", "Al", "Al", "Al", "Al", "Al", "Al", "N", "N", "N", "N", "N", "N", "N", "N", "Al", "Al", "Al", "Al", "Al", "Al", "Al", "Al", "N", "N", "N", "N", "N", "N", "N", "N", "Al", "Al", "Al", "Al", "Al", "Al", "Al", "Al", "N", "N", "N", "N", "N", "N", "N", "N", "V", "V", "V", "V", "V", "V", "V", "V", "V", "V", "V", "V", "V", "V", "V", "V", "V", "V", "V", "V", "V", "V", "V", "V", "V", "V", "V", "V", "V", "V", "V", "V", "V", "V", "V", "V", "V", "V", "V", "V", "V", "V", "V", "V", "V", "V", "V", "V", "V", "V", "V", "V", "V", "V", "V"], "cartesian_positions_angstrom": [[2.859, 4.151, -15.024], [0.587, 3.196, -14.967], [1.068, 6.159, -14.992], [5.053, 5.171, -14.976], [3.298, 7.166, -14.909], [6.167, 0.231, -14.671], [5.54, 8.103, -14.787], [4.566, 2.198, -14.853], [2.285, 1.236, -14.809], [1.611, 9.061, -14.79], [3.896, 10.033, -14.711], [3.061, 5.607, -13.053], [4.859, 3.851, -12.854], [0.427, 2.064, -12.775], [1.276, 7.283, -12.801], [1.96, 10.709, -12.744], [0.893, 4.633, -12.85], [2.732, 2.839, -12.681], [5.835, 9.125, -12.545], [4.321, 0.815, -12.548], [3.338, 8.678, -12.47], [5.083, 6.548, -12.529], [0.033, 0.219, -12.278], [3.087, 5.371, -10.352], [4.635, 2.712, -10.289], [3.087, 10.742, -10.255], [1.557, 8.065, -10.253], [0.037, 5.352, -10.265], [1.505, 2.703, -10.222], [4.706, 8.064, -10.215], [0.014, 0.045, -10.252], [4.679, 6.26, -9.716], [4.651, 0.9, -9.723], [3.126, 8.944, -9.679], [3.081, 3.585, -9.672], [0.021, 9.016, -9.679], [1.545, 0.896, -9.646], [1.564, 6.277, -9.642], [6.18, 3.583, -9.614], [4.667, 6.263, -7.766], [3.1, 3.588, -7.752], [4.654, 0.902, -7.758], [3.112, 8.957, -7.746], [1.561, 6.271, -7.743], [1.549, 0.899, -7.731], [0.008, 8.98, -7.74], [6.2, 3.587, -7.72], [4.67, 8.062, -7.199], [3.109, 10.753, -7.192], [3.118, 5.379, -7.178], [6.201, 0.008, -7.176], [1.556, 8.074, -7.181], [0.002, 5.383, -7.167], [4.646, 2.681, -7.172], [1.55, 2.69, -7.169], [0.001, 5.382, -5.261], [1.556, 8.069, -5.265], [-0.003, 0.002, -5.262], [1.554, 2.691, -5.26], [3.111, 5.38, -5.266], [4.663, 8.065, -5.272], [3.109, 10.757, -5.268], [4.654, 2.688, -5.261], [4.66, 6.278, -4.686], [6.212, 8.965, -4.692], [4.656, 0.895, -4.685], [6.209, 3.585, -4.688], [1.556, 6.276, -4.688], [3.11, 8.964, -4.694], [1.554, 0.894, -4.691], [3.105, 3.587, -4.684], [4.659, 6.276, -2.781], [6.212, 8.966, -2.781], [4.659, 0.897, -2.781], [6.212, 3.586, -2.781], [1.553, 6.276, -2.781], [3.106, 8.966, -2.781], [1.553, 0.897, -2.781], [3.106, 3.586, -2.781], [0.0, 5.38, -2.193], [1.553, 8.069, -2.193], [0.0, 0.0, -2.193], [1.553, 2.69, -2.193], [3.106, 5.38, -2.193], [4.659, 8.069, -2.193], [3.106, 10.759, -2.193], [4.659, 2.69, -2.193], [0.0, 5.38, -0.294], [1.553, 8.069, -0.294], [0.0, 0.0, -0.294], [1.553, 2.69, -0.294], [3.106, 5.38, -0.294], [4.659, 8.069, -0.294], [3.106, 10.759, -0.294], [4.659, 2.69, -0.294], [4.659, 6.276, 0.294], [6.212, 8.966, 0.294], [4.659, 0.897, 0.294], [6.212, 3.586, 0.294], [1.553, 6.276, 0.294], [3.106, 8.966, 0.294], [1.553, 0.897, 0.294], [3.106, 3.586, 0.294], [4.659, 6.276, 2.193], [6.212, 8.966, 2.193], [4.659, 0.897, 2.193], [6.212, 3.586, 2.193], [1.553, 6.276, 2.193], [3.106, 8.966, 2.193], [1.553, 0.897, 2.193], [3.106, 3.586, 2.193], [0.0, 5.38, 2.781], [1.553, 8.069, 2.781], [0.0, 0.0, 2.781], [1.553, 2.69, 2.781], [3.106, 5.38, 2.781], [4.659, 8.069, 2.781], [3.106, 10.759, 2.781], [4.659, 2.69, 2.781], [0.0, 5.382, 4.668], [1.556, 8.069, 4.665], [0.001, -0.0, 4.664], [1.549, 2.692, 4.659], [3.11, 5.382, 4.669], [4.664, 8.069, 4.668], [3.107, 10.76, 4.664], [4.658, 2.689, 4.663], [4.662, 6.278, 5.303], [6.217, 8.967, 5.289], [4.66, 0.897, 5.288], [6.208, 3.584, 5.292], [1.554, 6.275, 5.287], [3.109, 8.967, 5.286], [1.552, 0.902, 5.284], [3.101, 3.582, 5.283], [3.094, 3.583, 7.151], [1.545, 0.905, 7.153], [1.555, 6.268, 7.16], [3.114, 8.964, 7.158], [4.658, 0.898, 7.159], [6.197, 3.59, 7.164], [0.011, 8.963, 7.164], [4.671, 6.283, 7.187], [3.107, 5.364, 7.778], [3.093, 0.01, 7.78], [0.008, 0.002, 7.79], [1.568, 8.061, 7.797], [4.638, 2.691, 7.801], [0.014, 5.366, 7.809], [4.668, 8.091, 7.812], [1.539, 2.694, 7.818], [3.138, 5.38, 9.625], [3.1, 0.018, 9.621], [6.205, 10.733, 9.644], [1.61, 8.048, 9.658], [4.597, 2.666, 9.66], [0.013, 5.37, 9.686], [1.489, 2.722, 9.673], [4.702, 8.098, 9.693], [4.677, 6.288, 10.176], [4.665, 0.873, 10.261], [3.11, 9.02, 10.331], [1.6, 6.238, 10.335], [0.091, 8.962, 10.326], [6.119, 3.541, 10.376], [1.531, 0.926, 10.379], [3.056, 3.583, 10.431], [6.214, 1.46, 11.985], [1.639, 10.163, 11.98], [4.84, 6.29, 12.141], [2.323, 2.253, 12.15], [0.993, 7.118, 12.207], [4.028, 0.419, 12.181], [2.603, 5.2, 12.202], [3.264, 8.236, 12.236], [4.427, 3.45, 12.263], [0.402, 4.264, 12.289], [5.608, 9.169, 12.279], [1.929, 0.843, 14.227], [0.231, 2.796, 14.271], [4.179, 1.844, 14.278], [5.885, 10.66, 14.286], [3.576, 9.66, 14.297], [1.31, 8.693, 14.321], [2.424, 3.792, 14.329], [0.71, 5.784, 14.352], [2.947, 6.713, 14.367], [4.655, 4.766, 14.363], [5.235, 7.716, 14.385], [2.704, 5.262, 16.552], [4.953, 6.239, 16.563], [3.276, 8.201, 16.539], [1.009, 7.223, 16.552], [5.559, 9.175, 16.533], [3.88, 0.361, 16.478], [1.607, 10.159, 16.482], [6.137, 1.35, 16.466], [4.417, 3.295, 16.512], [2.178, 2.323, 16.485], [0.454, 4.286, 16.524], [2.996, 6.736, 18.764], [5.261, 7.708, 18.761], [3.588, 9.654, 18.707], [1.32, 8.678, 18.736], [5.849, 10.634, 18.681], [4.145, 1.844, 18.662], [1.898, 0.855, 18.661], [0.182, 2.821, 18.678], [4.685, 4.785, 18.734], [2.43, 3.806, 18.703], [0.729, 5.763, 18.755], [3.318, 8.18, 20.98], [5.57, 9.152, 20.936], [3.883, 0.363, 20.834], [1.638, 10.121, 20.875], [6.127, 1.354, 20.832], [4.396, 3.345, 20.884], [2.164, 2.346, 20.819], [0.441, 4.318, 20.892], [4.966, 6.264, 20.998], [2.693, 5.293, 20.946], [1.02, 7.223, 20.987]]}, "structure_relaxed_in_r2scan": {"lattice_angstrom": [[6.212, 0.0, 0.0], [0.0, 10.759, 0.0], [-0.878, -3.27, 37.985]], "species": ["V", "V", "V", "V", "V", "V", "V", "V", "V", "V", "V", "V", "V", "V", "V", "V", "V", "V", "V", "V", "V", "V", "N", "Al", "Al", "Al", "Al", "Al", "Al", "Al", "Al", "N", "N", "N", "N", "N", "N", "N", "N", "Al", "Al", "Al", "Al", "Al", "Al", "Al", "Al", "N", "N", "N", "N", "N", "N", "N", "N", "Al", "Al", "Al", "Al", "Al", "Al", "Al", "Al", "N", "N", "N", "N", "N", "N", "N", "N", "Al", "Al", "Al", "Al", "Al", "Al", "Al", "Al", "N", "N", "N", "N", "N", "N", "N", "N", "Al", "Al", "Al", "Al", "Al", "Al", "Al", "Al", "N", "N", "N", "N", "N", "N", "N", "N", "Al", "Al", "Al", "Al", "Al", "Al", "Al", "Al", "N", "N", "N", "N", "N", "N", "N", "N", "Al", "Al", "Al", "Al", "Al", "Al", "Al", "Al", "N", "N", "N", "N", "N", "N", "N", "N", "Al", "Al", "Al", "Al", "Al", "Al", "Al", "Al", "N", "N", "N", "N", "N", "N", "N", "N", "Al", "Al", "Al", "Al", "Al", "Al", "Al", "Al", "N", "N", "N", "N", "N", "N", "N", "N", "V", "V", "V", "V", "V", "V", "V", "V", "V", "V", "V", "V", "V", "V", "V", "V", "V", "V", "V", "V", "V", "V", "V", "V", "V", "V", "V", "V", "V", "V", "V", "V", "V", "V", "V", "V", "V", "V", "V", "V", "V", "V", "V", "V", "V", "V", "V", "V", "V", "V", "V", "V", "V", "V", "V"], "cartesian_positions_angstrom": [[2.856, 4.099, -15.114], [0.614, 3.154, -15.06], [1.058, 6.07, -15.068], [5.068, 5.155, -15.073], [3.289, 7.121, -15.044], [6.174, 0.198, -14.85], [5.535, 8.042, -14.931], [4.581, 2.158, -14.972], [2.31, 1.183, -14.906], [1.603, 9.026, -14.914], [3.885, 9.989, -14.833], [3.048, 5.562, -13.139], [4.854, 3.826, -12.915], [0.412, 2.035, -12.844], [1.298, 7.26, -12.878], [1.928, 10.644, -12.843], [0.89, 4.59, -12.918], [2.748, 2.707, -12.846], [5.853, 9.107, -12.679], [4.327, 0.722, -12.764], [3.377, 8.608, -12.71], [5.143, 6.557, -12.783], [0.029, 0.198, -12.305], [3.105, 5.385, -10.36], [4.637, 2.69, -10.312], [3.107, 10.738, -10.31], [1.563, 8.084, -10.294], [0.003, 5.393, -10.309], [1.533, 2.711, -10.296], [4.691, 8.051, -10.289], [0.01, 0.028, -10.268], [4.663, 6.269, -9.668], [4.66, 0.894, -9.698], [3.128, 8.954, -9.667], [3.096, 3.591, -9.673], [0.012, 9.001, -9.677], [1.552, 0.896, -9.67], [1.559, 6.281, -9.663], [6.19, 3.594, -9.658], [4.661, 6.271, -7.773], [3.102, 3.591, -7.776], [4.654, 0.899, -7.78], [3.113, 8.96, -7.77], [1.557, 6.275, -7.773], [1.553, 0.898, -7.771], [0.004, 8.974, -7.77], [6.204, 3.591, -7.766], [4.667, 8.068, -7.175], [3.107, 10.757, -7.179], [3.109, 5.379, -7.168], [6.207, 0.006, -7.174], [1.554, 8.072, -7.175], [0.003, 5.381, -7.166], [4.652, 2.686, -7.174], [1.55, 2.69, -7.174], [0.0, 5.381, -5.274], [1.554, 8.07, -5.277], [-0.002, 0.002, -5.276], [1.552, 2.691, -5.278], [3.107, 5.381, -5.275], [4.661, 8.069, -5.277], [3.106, 10.76, -5.279], [4.656, 2.69, -5.278], [4.66, 6.278, -4.674], [6.213, 8.968, -4.677], [4.658, 0.898, -4.676], [6.21, 3.586, -4.677], [1.554, 6.278, -4.675], [3.107, 8.967, -4.678], [1.553, 0.897, -4.678], [3.104, 3.587, -4.675], [4.659, 6.276, -2.781], [6.212, 8.966, -2.781], [4.659, 0.897, -2.781], [6.212, 3.586, -2.781], [1.553, 6.276, -2.781], [3.106, 8.966, -2.781], [1.553, 0.897, -2.781], [3.106, 3.586, -2.781], [0.0, 5.38, -2.193], [1.553, 8.069, -2.193], [0.0, 0.0, -2.193], [1.553, 2.69, -2.193], [3.106, 5.38, -2.193], [4.659, 8.069, -2.193], [3.106, 10.759, -2.193], [4.659, 2.69, -2.193], [0.0, 5.38, -0.294], [1.553, 8.069, -0.294], [0.0, 0.0, -0.294], [1.553, 2.69, -0.294], [3.106, 5.38, -0.294], [4.659, 8.069, -0.294], [3.106, 10.759, -0.294], [4.659, 2.69, -0.294], [4.659, 6.276, 0.294], [6.212, 8.966, 0.294], [4.659, 0.897, 0.294], [6.212, 3.586, 0.294], [1.553, 6.276, 0.294], [3.106, 8.966, 0.294], [1.553, 0.897, 0.294], [3.106, 3.586, 0.294], [4.659, 6.276, 2.193], [6.212, 8.966, 2.193], [4.659, 0.897, 2.193], [6.212, 3.586, 2.193], [1.553, 6.276, 2.193], [3.106, 8.966, 2.193], [1.553, 0.897, 2.193], [3.106, 3.586, 2.193], [0.0, 5.38, 2.781], [1.553, 8.069, 2.781], [0.0, 0.0, 2.781], [1.553, 2.69, 2.781], [3.106, 5.38, 2.781], [4.659, 8.069, 2.781], [3.106, 10.759, 2.781], [4.659, 2.69, 2.781], [-0.004, 5.383, 4.679], [1.553, 8.071, 4.677], [-0.004, -0.0, 4.677], [1.545, 2.693, 4.669], [3.109, 5.385, 4.68], [4.659, 8.07, 4.68], [3.102, 10.762, 4.675], [4.655, 2.69, 4.673], [4.661, 6.281, 5.291], [6.212, 8.968, 5.276], [4.654, 0.9, 5.276], [6.206, 3.587, 5.28], [1.551, 6.277, 5.27], [3.105, 8.972, 5.274], [1.548, 0.905, 5.27], [3.099, 3.584, 5.266], [3.093, 3.582, 7.151], [1.539, 0.908, 7.159], [1.551, 6.272, 7.162], [3.108, 8.968, 7.171], [4.649, 0.901, 7.169], [6.197, 3.597, 7.176], [0.001, 8.964, 7.174], [4.671, 6.289, 7.203], [3.103, 5.363, 7.739], [3.083, 0.014, 7.761], [-0.003, 0.008, 7.751], [1.56, 8.061, 7.756], [4.638, 2.695, 7.773], [0.016, 5.374, 7.785], [4.658, 8.092, 7.785], [1.54, 2.698, 7.79], [3.134, 5.369, 9.607], [3.078, 0.028, 9.64], [6.192, 10.737, 9.636], [1.587, 8.053, 9.65], [4.608, 2.675, 9.664], [0.02, 5.378, 9.709], [1.491, 2.726, 9.679], [4.683, 8.105, 9.717], [4.66, 6.276, 10.134], [4.656, 0.881, 10.225], [3.077, 9.012, 10.279], [1.619, 6.258, 10.295], [0.072, 8.982, 10.242], [6.135, 3.56, 10.322], [1.497, 0.932, 10.336], [3.072, 3.584, 10.4], [6.262, 1.392, 12.016], [1.7, 10.172, 11.964], [4.859, 6.296, 12.088], [2.36, 2.18, 12.137], [1.007, 7.058, 12.226], [4.106, 0.344, 12.162], [2.568, 5.162, 12.169], [3.317, 8.243, 12.221], [4.448, 3.398, 12.299], [0.38, 4.27, 12.282], [5.642, 9.092, 12.267], [1.973, 0.815, 14.227], [0.272, 2.774, 14.253], [4.216, 1.839, 14.259], [5.912, 10.632, 14.266], [3.616, 9.64, 14.3], [1.353, 8.664, 14.306], [2.44, 3.768, 14.316], [0.728, 5.754, 14.36], [2.97, 6.71, 14.345], [4.673, 4.749, 14.333], [5.243, 7.71, 14.379], [2.734, 5.247, 16.523], [4.968, 6.224, 16.498], [3.294, 8.188, 16.503], [1.025, 7.218, 16.529], [5.585, 9.184, 16.505], [3.919, 0.361, 16.425], [1.646, 10.144, 16.425], [6.179, 1.327, 16.414], [4.46, 3.27, 16.471], [2.223, 2.302, 16.428], [0.492, 4.262, 16.454], [3.025, 6.708, 18.725], [5.287, 7.706, 18.712], [3.62, 9.656, 18.656], [1.356, 8.663, 18.675], [5.882, 10.62, 18.631], [4.178, 1.832, 18.621], [1.932, 0.849, 18.602], [0.221, 2.804, 18.625], [4.721, 4.761, 18.69], [2.46, 3.789, 18.65], [0.761, 5.753, 18.696], [3.368, 8.152, 20.898], [5.616, 9.14, 20.86], [3.917, 0.348, 20.768], [1.697, 10.108, 20.836], [6.144, 1.322, 20.806], [4.415, 3.328, 20.857], [2.18, 2.333, 20.728], [0.459, 4.315, 20.819], [4.999, 6.252, 20.913], [2.7, 5.283, 20.9], [1.047, 7.221, 20.898]]}}, {"contact_face": "(110)", "contact_strains_percent": [6.3, -6.2], "area_angstrom2": 50.1, "formula": "Al54N55V56", "electron_barrier_eV": 1.61, "hole_barrier_eV": 3.99, "interface_energy_J_per_m2": 1.97, "rough_electron_barrier_at_the_opposite_face_eV": 2.86, "k_mesh": [6, 4, 1], "largest_force_eV_per_angstrom": 0.093, "relaxation_settled": true, "thickest_mixed_layer_angstrom": 0.0, "contact_atoms": 56, "contact_atoms_over_3.6_angstrom_from_the_semiconductors": 37, "structure_from_the_learned_potential": {"lattice_angstrom": [[4.659, 2.69, 0.0], [-4.659, 8.069, 0.0], [1.653, -1.255, 37.694]], "species": ["V", "V", "V", "V", "V", "V", "V", "V", "V", "V", "V", "V", "V", "V", "V", "V", "N", "Al", "Al", "Al", "Al", "Al", "Al", "N", "N", "N", "N", "N", "N", "Al", "Al", "Al", "Al", "Al", "Al", "N", "N", "N", "N", "N", "N", "Al", "Al", "Al", "Al", "Al", "Al", "N", "N", "N", "N", "N", "N", "Al", "Al", "Al", "Al", "Al", "Al", "N", "N", "N", "N", "N", "N", "Al", "Al", "Al", "Al", "Al", "Al", "N", "N", "N", "N", "N", "N", "Al", "Al", "Al", "Al", "Al", "Al", "N", "N", "N", "N", "N", "N", "Al", "Al", "Al", "Al", "Al", "Al", "N", "N", "N", "N", "N", "N", "Al", "Al", "Al", "Al", "Al", "Al", "N", "N", "N", "N", "N", "N", "Al", "Al", "Al", "Al", "Al", "Al", "N", "N", "N", "N", "N", "N", "V", "V", "V", "V", "V", "V", "V", "V", "V", "V", "V", "V", "V", "V", "V", "V", "V", "V", "V", "V", "V", "V", "V", "V", "V", "V", "V", "V", "V", "V", "V", "V", "V", "V", "V", "V", "V", "V", "V", "V"], "cartesian_positions_angstrom": [[0.473, 2.876, -14.881], [-1.367, 4.549, -14.902], [2.796, 4.168, -14.898], [0.948, 5.829, -14.903], [-0.044, 10.558, -14.638], [-0.718, 7.508, -14.723], [-3.061, 6.172, -14.737], [-2.365, 9.239, -14.722], [-1.728, 2.97, -13.02], [-2.696, 7.969, -12.709], [2.696, 2.884, -12.721], [0.284, 1.79, -12.755], [0.562, 4.353, -12.734], [1.288, 6.983, -12.626], [-0.206, 8.748, -12.466], [-1.32, 6.05, -12.501], [-0.016, 10.682, -12.303], [-1.545, 2.713, -10.328], [-1.562, 8.032, -10.237], [1.492, 2.688, -10.281], [-3.07, 5.392, -10.222], [4.632, 2.708, -10.28], [0.06, 5.392, -10.216], [3.085, 3.581, -9.71], [-3.132, 8.944, -9.683], [-0.008, 8.983, -9.732], [-1.517, 6.261, -9.64], [1.585, 6.3, -9.629], [-0.004, 3.598, -9.629], [-3.116, 8.965, -7.752], [3.097, 3.586, -7.767], [-0.005, 8.974, -7.758], [-1.54, 6.268, -7.721], [-0.002, 3.584, -7.732], [1.567, 6.278, -7.723], [4.651, 2.688, -7.191], [-1.552, 8.072, -7.195], [1.556, 2.683, -7.181], [-3.113, 5.392, -7.181], [3.109, 5.368, -7.167], [0.01, 5.379, -7.159], [1.551, 8.073, -5.261], [-1.553, 8.072, -5.268], [3.109, 5.374, -5.258], [0.005, 5.378, -5.252], [-0.004, -0.0, -5.27], [1.556, 2.688, -5.266], [-0.003, 8.967, -4.689], [1.55, 0.893, -4.692], [1.556, 6.279, -4.686], [-1.553, 6.279, -4.69], [3.106, 3.582, -4.684], [0.003, 3.583, -4.685], [0.0, 8.966, -2.781], [1.553, 0.897, -2.781], [1.553, 6.276, -2.781], [-1.553, 6.276, -2.781], [3.106, 3.586, -2.781], [0.0, 3.586, -2.781], [1.553, 8.069, -2.193], [-1.553, 8.069, -2.193], [3.106, 5.38, -2.193], [0.0, 5.38, -2.193], [0.0, 0.0, -2.193], [1.553, 2.69, -2.193], [1.553, 8.069, -0.294], [-1.553, 8.069, -0.294], [3.106, 5.38, -0.294], [0.0, 5.38, -0.294], [0.0, 0.0, -0.294], [1.553, 2.69, -0.294], [0.0, 8.966, 0.294], [1.553, 0.897, 0.294], [1.553, 6.276, 0.294], [-1.553, 6.276, 0.294], [3.106, 3.586, 0.294], [0.0, 3.586, 0.294], [0.0, 8.966, 2.193], [1.553, 0.897, 2.193], [1.553, 6.276, 2.193], [-1.553, 6.276, 2.193], [3.106, 3.586, 2.193], [0.0, 3.586, 2.193], [1.553, 8.069, 2.781], [-1.553, 8.069, 2.781], [3.106, 5.38, 2.781], [0.0, 5.38, 2.781], [0.0, 0.0, 2.781], [1.553, 2.69, 2.781], [1.557, 8.071, 4.668], [-1.552, 8.071, 4.669], [3.107, 5.377, 4.664], [-0.002, 5.38, 4.666], [0.001, 0.0, 4.668], [1.554, 2.691, 4.667], [0.002, 8.965, 5.284], [1.552, 0.9, 5.286], [1.554, 6.272, 5.279], [-1.55, 6.277, 5.296], [3.105, 3.587, 5.294], [-0.002, 3.586, 5.287], [1.556, 6.272, 7.147], [-0.002, 8.966, 7.159], [-0.003, 3.587, 7.159], [1.55, 0.899, 7.162], [3.11, 3.582, 7.172], [-1.552, 6.284, 7.176], [1.551, 8.052, 7.781], [-1.559, 8.087, 7.792], [-4.652, 8.065, 7.795], [0.015, 5.373, 7.798], [1.543, 2.698, 7.801], [-1.556, 2.695, 7.803], [-3.086, 5.384, 9.635], [-0.018, 5.391, 9.653], [1.557, 2.694, 9.657], [3.084, 5.358, 9.659], [-1.546, 8.102, 9.669], [-4.636, 8.043, 9.667], [-1.551, 6.303, 10.181], [3.133, 3.577, 10.262], [0.035, 8.94, 10.307], [1.531, 0.924, 10.334], [-0.031, 3.573, 10.399], [1.556, 6.254, 10.434], [0.145, 1.886, 11.973], [0.698, 4.782, 12.123], [-1.252, 6.358, 12.144], [-1.636, 3.545, 12.187], [1.084, 7.629, 12.228], [2.624, 3.185, 12.218], [-2.845, 8.208, 12.264], [-0.472, 9.417, 12.255], [0.403, 3.26, 14.213], [2.744, 4.627, 14.218], [2.117, 1.567, 14.262], [0.913, 6.256, 14.27], [-1.405, 4.891, 14.281], [4.471, 2.936, 14.3], [-0.825, 7.938, 14.339], [-3.158, 6.583, 14.34], [0.66, 4.751, 16.415], [-1.668, 3.398, 16.413], [1.22, 7.76, 16.472], [-0.503, 9.458, 16.477], [2.415, 3.069, 16.398], [-1.111, 6.419, 16.468], [-2.841, 8.117, 16.462], [0.085, 1.735, 16.41], [0.939, 6.262, 18.605], [-1.391, 4.916, 18.604], [-3.121, 6.596, 18.634], [4.446, 2.896, 18.585], [2.685, 4.58, 18.548], [-0.794, 7.94, 18.642], [2.116, 1.55, 18.581], [0.36, 3.235, 18.55], [1.266, 7.773, 20.816], [-1.101, 6.444, 20.81], [-2.807, 8.107, 20.762], [0.058, 1.716, 20.668], [-1.704, 3.409, 20.717], [-0.454, 9.443, 20.785], [2.383, 3.057, 20.682], [0.617, 4.768, 20.73]]}, "structure_relaxed_in_r2scan": {"lattice_angstrom": [[4.659, 2.69, 0.0], [-4.659, 8.069, 0.0], [1.696, -1.283, 37.785]], "species": ["V", "V", "V", "V", "V", "V", "V", "V", "V", "V", "V", "V", "V", "V", "V", "V", "N", "Al", "Al", "Al", "Al", "Al", "Al", "N", "N", "N", "N", "N", "N", "Al", "Al", "Al", "Al", "Al", "Al", "N", "N", "N", "N", "N", "N", "Al", "Al", "Al", "Al", "Al", "Al", "N", "N", "N", "N", "N", "N", "Al", "Al", "Al", "Al", "Al", "Al", "N", "N", "N", "N", "N", "N", "Al", "Al", "Al", "Al", "Al", "Al", "N", "N", "N", "N", "N", "N", "Al", "Al", "Al", "Al", "Al", "Al", "N", "N", "N", "N", "N", "N", "Al", "Al", "Al", "Al", "Al", "Al", "N", "N", "N", "N", "N", "N", "Al", "Al", "Al", "Al", "Al", "Al", "N", "N", "N", "N", "N", "N", "Al", "Al", "Al", "Al", "Al", "Al", "N", "N", "N", "N", "N", "N", "V", "V", "V", "V", "V", "V", "V", "V", "V", "V", "V", "V", "V", "V", "V", "V", "V", "V", "V", "V", "V", "V", "V", "V", "V", "V", "V", "V", "V", "V", "V", "V", "V", "V", "V", "V", "V", "V", "V", "V"], "cartesian_positions_angstrom": [[0.436, 2.897, -14.969], [-1.391, 4.58, -15.04], [2.756, 4.201, -14.974], [0.94, 5.837, -15.012], [-0.077, 10.574, -14.775], [-0.755, 7.538, -14.892], [-3.079, 6.215, -14.882], [-2.41, 9.262, -14.826], [-1.726, 3.101, -13.061], [-2.744, 7.913, -12.821], [2.644, 2.861, -12.846], [0.21, 1.813, -12.809], [0.644, 4.41, -12.831], [1.262, 7.083, -12.831], [-0.316, 8.798, -12.682], [-1.222, 6.017, -12.753], [-0.052, 10.704, -12.347], [-1.544, 2.717, -10.343], [-1.547, 8.036, -10.295], [1.502, 2.697, -10.311], [-3.072, 5.385, -10.295], [4.634, 2.69, -10.3], [0.036, 5.411, -10.263], [3.095, 3.58, -9.709], [-3.127, 8.946, -9.7], [-0.001, 8.974, -9.714], [-1.538, 6.274, -9.641], [1.579, 6.294, -9.634], [-0.0, 3.608, -9.634], [-3.111, 8.96, -7.786], [3.1, 3.586, -7.793], [0.0, 8.966, -7.786], [-1.546, 6.272, -7.751], [0.001, 3.59, -7.755], [1.564, 6.278, -7.752], [4.654, 2.687, -7.188], [-1.552, 8.074, -7.184], [1.558, 2.682, -7.18], [-3.11, 5.387, -7.168], [3.111, 5.37, -7.164], [0.006, 5.383, -7.154], [1.551, 8.072, -5.272], [-1.553, 8.072, -5.28], [3.109, 5.374, -5.272], [0.003, 5.38, -5.266], [-0.002, -0.001, -5.284], [1.557, 2.686, -5.28], [-0.002, 8.968, -4.678], [1.551, 0.894, -4.681], [1.557, 6.278, -4.675], [-1.553, 6.279, -4.677], [3.107, 3.582, -4.676], [0.004, 3.584, -4.676], [0.0, 8.966, -2.781], [1.553, 0.897, -2.781], [1.553, 6.276, -2.781], [-1.553, 6.276, -2.781], [3.106, 3.586, -2.781], [0.0, 3.586, -2.781], [1.553, 8.069, -2.193], [-1.553, 8.069, -2.193], [3.106, 5.38, -2.193], [0.0, 5.38, -2.193], [0.0, 0.0, -2.193], [1.553, 2.69, -2.193], [1.553, 8.069, -0.294], [-1.553, 8.069, -0.294], [3.106, 5.38, -0.294], [0.0, 5.38, -0.294], [0.0, 0.0, -0.294], [1.553, 2.69, -0.294], [0.0, 8.966, 0.294], [1.553, 0.897, 0.294], [1.553, 6.276, 0.294], [-1.553, 6.276, 0.294], [3.106, 3.586, 0.294], [0.0, 3.586, 0.294], [0.0, 8.966, 2.193], [1.553, 0.897, 2.193], [1.553, 6.276, 2.193], [-1.553, 6.276, 2.193], [3.106, 3.586, 2.193], [0.0, 3.586, 2.193], [1.553, 8.069, 2.781], [-1.553, 8.069, 2.781], [3.106, 5.38, 2.781], [0.0, 5.38, 2.781], [0.0, 0.0, 2.781], [1.553, 2.69, 2.781], [1.555, 8.073, 4.679], [-1.554, 8.071, 4.681], [3.105, 5.377, 4.672], [-0.005, 5.382, 4.675], [-0.001, 0.001, 4.68], [1.552, 2.69, 4.675], [0.001, 8.966, 5.271], [1.55, 0.902, 5.274], [1.553, 6.274, 5.262], [-1.551, 6.279, 5.286], [3.102, 3.588, 5.279], [-0.004, 3.586, 5.272], [1.556, 6.273, 7.146], [-0.007, 8.966, 7.169], [-0.003, 3.588, 7.161], [1.548, 0.9, 7.173], [3.104, 3.581, 7.177], [-1.553, 6.29, 7.194], [1.549, 8.051, 7.745], [-1.562, 8.091, 7.77], [-4.66, 8.069, 7.757], [0.019, 5.375, 7.765], [1.538, 2.699, 7.78], [-1.556, 2.695, 7.77], [-3.088, 5.377, 9.63], [-0.009, 5.388, 9.648], [1.542, 2.7, 9.672], [3.081, 5.358, 9.652], [-1.551, 8.115, 9.694], [-4.648, 8.044, 9.662], [-1.548, 6.295, 10.119], [3.123, 3.577, 10.236], [0.046, 8.958, 10.24], [1.503, 0.917, 10.285], [-0.052, 3.586, 10.359], [1.563, 6.259, 10.402], [0.166, 1.908, 11.952], [0.708, 4.75, 12.112], [-1.247, 6.424, 12.065], [-1.628, 3.53, 12.174], [1.117, 7.633, 12.256], [2.659, 3.111, 12.208], [-2.828, 8.188, 12.26], [-0.53, 9.269, 12.24], [0.422, 3.25, 14.196], [2.769, 4.593, 14.187], [2.125, 1.555, 14.259], [0.925, 6.227, 14.257], [-1.392, 4.882, 14.231], [4.474, 2.899, 14.244], [-0.826, 7.921, 14.327], [-3.154, 6.579, 14.292], [0.672, 4.735, 16.387], [-1.64, 3.362, 16.373], [1.237, 7.756, 16.41], [-0.508, 9.466, 16.467], [2.425, 3.07, 16.367], [-1.095, 6.407, 16.404], [-2.842, 8.113, 16.436], [0.099, 1.725, 16.381], [0.941, 6.248, 18.564], [-1.39, 4.901, 18.558], [-3.099, 6.59, 18.596], [4.465, 2.888, 18.585], [2.706, 4.565, 18.524], [-0.777, 7.946, 18.614], [2.135, 1.546, 18.578], [0.366, 3.236, 18.544], [1.268, 7.773, 20.752], [-1.085, 6.459, 20.758], [-2.781, 8.093, 20.762], [0.082, 1.698, 20.656], [-1.717, 3.406, 20.693], [-0.439, 9.429, 20.774], [2.406, 3.051, 20.681], [0.616, 4.768, 20.701]]}}, {"contact_face": "(211)", "contact_strains_percent": [4.2, -1.8], "area_angstrom2": 66.8, "formula": "Al72N72V64", "electron_barrier_eV": 2.0, "hole_barrier_eV": 3.61, "interface_energy_J_per_m2": 2.53, "rough_electron_barrier_at_the_opposite_face_eV": 2.4, "k_mesh": [6, 2, 1], "largest_force_eV_per_angstrom": 0.104, "relaxation_settled": true, "thickest_mixed_layer_angstrom": 0.0, "contact_atoms": 64, "contact_atoms_over_3.6_angstrom_from_the_semiconductors": 42, "structure_from_the_learned_potential": {"lattice_angstrom": [[4.659, -2.69, 0.0], [6.212, 10.759, 0.0], [-0.64, -0.754, 35.617]], "species": ["V", "V", "V", "V", "V", "V", "V", "V", "V", "V", "V", "V", "V", "V", "V", "V", "V", "V", "Al", "Al", "Al", "Al", "Al", "Al", "Al", "Al", "N", "N", "N", "N", "N", "N", "N", "N", "Al", "Al", "Al", "Al", "Al", "Al", "Al", "Al", "N", "N", "N", "N", "N", "N", "N", "N", "Al", "Al", "Al", "Al", "Al", "Al", "Al", "Al", "N", "N", "N", "N", "N", "N", "N", "N", "Al", "Al", "Al", "Al", "Al", "Al", "Al", "Al", "N", "N", "N", "N", "N", "N", "N", "N", "Al", "Al", "Al", "Al", "Al", "Al", "Al", "Al", "N", "N", "N", "N", "N", "N", "N", "N", "Al", "Al", "Al", "Al", "Al", "Al", "Al", "Al", "N", "N", "N", "N", "N", "N", "N", "N", "Al", "Al", "Al", "Al", "Al", "Al", "Al", "Al", "N", "N", "N", "N", "N", "N", "N", "N", "Al", "Al", "Al", "Al", "Al", "Al", "Al", "Al", "N", "N", "N", "N", "N", "N", "N", "N", "Al", "Al", "Al", "Al", "Al", "Al", "Al", "Al", "N", "N", "N", "N", "N", "N", "N", "N", "V", "V", "V", "V", "V", "V", "V", "V", "V", "V", "V", "V", "V", "V", "V", "V", "V", "V", "V", "V", "V", "V", "V", "V", "V", "V", "V", "V", "V", "V", "V", "V", "V", "V", "V", "V", "V", "V", "V", "V", "V", "V", "V", "V", "V", "V"], "cartesian_positions_angstrom": [[3.516, -0.003, -14.535], [3.274, 4.956, -14.511], [1.186, 1.358, -14.534], [5.583, 3.602, -14.515], [7.653, 7.218, -14.492], [5.304, 8.529, -14.486], [7.98, 9.389, -13.277], [8.258, 4.474, -13.258], [10.256, 8.044, -13.266], [5.889, 5.857, -13.246], [6.157, 0.924, -13.294], [3.795, 2.207, -13.296], [4.242, -0.308, -12.418], [3.87, 4.448, -12.376], [6.112, 8.495, -12.147], [1.767, 0.874, -12.174], [6.316, 3.385, -12.166], [8.097, 6.57, -12.145], [6.151, 5.437, -10.4], [10.79, 8.084, -10.402], [6.223, 0.092, -10.368], [4.592, 2.624, -10.342], [7.827, 8.153, -10.163], [9.275, 5.287, -10.15], [3.123, -0.027, -10.049], [3.138, 5.395, -10.044], [1.531, 0.91, -9.765], [6.186, 3.6, -9.754], [7.752, 6.294, -9.726], [6.192, 8.965, -9.726], [3.118, 3.574, -9.644], [4.683, 0.891, -9.623], [3.147, -1.802, -9.555], [4.688, 6.248, -9.546], [1.534, 0.908, -7.785], [6.19, 3.597, -7.778], [7.754, 6.275, -7.764], [6.209, 8.977, -7.762], [3.109, 3.566, -7.733], [4.682, 0.903, -7.724], [3.122, -1.803, -7.681], [4.677, 6.266, -7.674], [7.75, 8.062, -7.191], [9.317, 5.395, -7.19], [3.098, 0.017, -7.2], [7.744, 2.688, -7.2], [0.022, -0.01, -7.169], [6.234, 5.366, -7.165], [1.559, 2.673, -7.172], [4.67, 2.694, -7.171], [0.013, -0.005, -5.257], [6.214, -0.006, -5.259], [7.757, 2.687, -5.27], [4.659, 8.078, -5.264], [3.103, 0.007, -5.271], [4.664, 2.693, -5.259], [6.222, 5.372, -5.254], [7.76, 8.066, -5.265], [3.107, -1.794, -4.706], [4.658, 0.895, -4.694], [6.215, 3.584, -4.682], [7.767, 6.278, -4.686], [1.556, 0.895, -4.682], [3.106, 3.586, -4.691], [4.658, 6.276, -4.706], [6.213, 8.962, -4.687], [3.106, -1.793, -2.781], [4.659, 0.897, -2.781], [6.212, 3.586, -2.781], [7.765, 6.276, -2.781], [1.553, 0.897, -2.781], [3.106, 3.586, -2.781], [4.659, 6.276, -2.781], [6.212, 8.966, -2.781], [0.0, 0.0, -2.193], [6.212, 0.0, -2.193], [7.765, 2.69, -2.193], [4.659, 8.069, -2.193], [3.106, 0.0, -2.193], [4.659, 2.69, -2.193], [6.212, 5.38, -2.193], [7.765, 8.069, -2.193], [0.0, 0.0, -0.294], [6.212, 0.0, -0.294], [7.765, 2.69, -0.294], [4.659, 8.069, -0.294], [3.106, 0.0, -0.294], [4.659, 2.69, -0.294], [6.212, 5.38, -0.294], [7.765, 8.069, -0.294], [3.106, -1.793, 0.294], [4.659, 0.897, 0.294], [6.212, 3.586, 0.294], [7.765, 6.276, 0.294], [1.553, 0.897, 0.294], [3.106, 3.586, 0.294], [4.659, 6.276, 0.294], [6.212, 8.966, 0.294], [3.106, -1.793, 2.193], [4.659, 0.897, 2.193], [6.212, 3.586, 2.193], [7.765, 6.276, 2.193], [1.553, 0.897, 2.193], [3.106, 3.586, 2.193], [4.659, 6.276, 2.193], [6.212, 8.966, 2.193], [0.0, 0.0, 2.781], [6.212, 0.0, 2.781], [7.765, 2.69, 2.781], [4.659, 8.069, 2.781], [3.106, 0.0, 2.781], [4.659, 2.69, 2.781], [6.212, 5.38, 2.781], [7.765, 8.069, 2.781], [-0.0, 0.007, 4.675], [6.213, -0.005, 4.675], [7.767, 2.687, 4.653], [4.663, 8.074, 4.668], [3.1, -0.002, 4.675], [4.658, 2.686, 4.667], [6.217, 5.382, 4.653], [7.771, 8.074, 4.676], [3.11, -1.788, 5.319], [4.653, 0.89, 5.285], [6.218, 3.589, 5.256], [7.762, 6.277, 5.281], [1.551, 0.891, 5.318], [3.106, 3.59, 5.28], [4.661, 6.271, 5.257], [6.215, 8.975, 5.288], [4.667, 6.264, 7.119], [6.228, 3.586, 7.118], [3.091, 3.591, 7.154], [4.646, 0.88, 7.161], [7.755, 6.285, 7.156], [6.22, 8.988, 7.165], [1.552, 0.881, 7.214], [3.116, -1.785, 7.216], [4.667, 2.692, 7.722], [4.663, 8.061, 7.727], [3.119, 5.392, 7.766], [6.207, 5.361, 7.768], [6.198, -0.001, 7.793], [7.756, 8.079, 7.797], [3.116, 0.007, 7.876], [10.869, 8.061, 7.878], [4.681, 2.722, 9.541], [4.638, 8.031, 9.547], [6.185, -0.019, 9.653], [7.768, 8.102, 9.656], [3.189, 5.425, 9.64], [6.214, 5.285, 9.64], [3.096, 0.017, 9.795], [4.642, -2.685, 9.798], [3.103, 3.619, 10.179], [7.733, 6.26, 10.187], [6.244, 3.528, 10.31], [4.724, 6.274, 10.316], [4.666, 0.994, 10.376], [6.127, 8.911, 10.383], [9.279, 8.962, 10.368], [1.54, 0.935, 10.371], [6.31, 1.795, 11.642], [6.272, 7.084, 11.644], [8.711, 6.103, 11.972], [3.756, 2.915, 11.97], [8.997, 8.447, 12.308], [1.856, 1.452, 12.312], [4.596, 0.491, 12.522], [6.541, 9.229, 12.527], [4.423, 5.617, 12.532], [6.661, 4.126, 12.536], [7.045, 6.443, 13.79], [2.593, 4.13, 13.793], [0.364, 0.629, 13.833], [2.745, -0.621, 13.842], [5.058, 2.866, 13.925], [4.704, 7.627, 13.915], [3.096, 1.525, 14.891], [7.239, 8.709, 14.994], [5.191, 5.09, 15.063], [5.397, 0.136, 14.997], [9.549, 7.319, 14.881], [7.505, 3.723, 15.062], [1.295, 0.163, 16.22], [5.467, 7.307, 16.247], [3.391, 3.711, 16.22], [3.619, -1.195, 16.221], [7.803, 5.979, 16.212], [5.733, 2.381, 16.248], [5.702, 9.566, 17.413], [3.655, 5.969, 17.478], [1.578, 2.382, 17.422], [8.047, 8.223, 17.42], [5.988, 4.63, 17.477], [3.896, 1.04, 17.419], [8.569, 5.533, 18.669], [6.506, 1.933, 18.674], [4.44, -1.656, 18.637], [6.246, 6.884, 18.661], [4.184, 3.275, 18.666], [2.096, -0.311, 18.653], [6.753, 4.209, 19.879], [4.699, 0.603, 19.842], [8.824, 7.75, 19.843], [4.45, 5.551, 19.872], [2.363, 1.934, 19.839], [6.474, 9.116, 19.853]]}, "structure_relaxed_in_r2scan": {"lattice_angstrom": [[4.659, -2.69, 0.0], [6.212, 10.759, 0.0], [-0.732, -0.734, 35.494]], "species": ["V", "V", "V", "V", "V", "V", "V", "V", "V", "V", "V", "V", "V", "V", "V", "V", "V", "V", "Al", "Al", "Al", "Al", "Al", "Al", "Al", "Al", "N", "N", "N", "N", "N", "N", "N", "N", "Al", "Al", "Al", "Al", "Al", "Al", "Al", "Al", "N", "N", "N", "N", "N", "N", "N", "N", "Al", "Al", "Al", "Al", "Al", "Al", "Al", "Al", "N", "N", "N", "N", "N", "N", "N", "N", "Al", "Al", "Al", "Al", "Al", "Al", "Al", "Al", "N", "N", "N", "N", "N", "N", "N", "N", "Al", "Al", "Al", "Al", "Al", "Al", "Al", "Al", "N", "N", "N", "N", "N", "N", "N", "N", "Al", "Al", "Al", "Al", "Al", "Al", "Al", "Al", "N", "N", "N", "N", "N", "N", "N", "N", "Al", "Al", "Al", "Al", "Al", "Al", "Al", "Al", "N", "N", "N", "N", "N", "N", "N", "N", "Al", "Al", "Al", "Al", "Al", "Al", "Al", "Al", "N", "N", "N", "N", "N", "N", "N", "N", "Al", "Al", "Al", "Al", "Al", "Al", "Al", "Al", "N", "N", "N", "N", "N", "N", "N", "N", "V", "V", "V", "V", "V", "V", "V", "V", "V", "V", "V", "V", "V", "V", "V", "V", "V", "V", "V", "V", "V", "V", "V", "V", "V", "V", "V", "V", "V", "V", "V", "V", "V", "V", "V", "V", "V", "V", "V", "V", "V", "V", "V", "V", "V", "V"], "cartesian_positions_angstrom": [[3.508, 0.033, -14.616], [3.257, 4.974, -14.59], [1.207, 1.373, -14.583], [5.601, 3.601, -14.559], [7.661, 7.244, -14.498], [5.308, 8.548, -14.493], [8.009, 9.401, -13.316], [8.271, 4.461, -13.315], [10.309, 8.002, -13.235], [5.954, 5.863, -13.228], [6.213, 0.899, -13.267], [3.85, 2.181, -13.27], [4.212, -0.333, -12.565], [3.899, 4.52, -12.535], [6.111, 8.479, -12.163], [1.732, 0.887, -12.2], [6.296, 3.422, -12.202], [8.102, 6.565, -12.156], [6.14, 5.457, -10.417], [10.769, 8.083, -10.423], [6.194, 0.118, -10.38], [4.552, 2.646, -10.362], [7.826, 8.167, -10.191], [9.262, 5.28, -10.176], [3.154, -0.017, -10.172], [3.136, 5.358, -10.162], [1.543, 0.905, -9.8], [6.192, 3.594, -9.785], [7.759, 6.302, -9.721], [6.189, 8.953, -9.72], [3.088, 3.566, -9.606], [4.672, 0.923, -9.601], [3.137, -1.783, -9.556], [4.66, 6.244, -9.549], [1.544, 0.907, -7.834], [6.195, 3.59, -7.825], [7.754, 6.277, -7.787], [6.208, 8.973, -7.787], [3.1, 3.569, -7.737], [4.672, 0.909, -7.735], [3.121, -1.79, -7.703], [4.662, 6.26, -7.697], [7.753, 8.065, -7.181], [9.315, 5.393, -7.181], [3.093, 0.021, -7.176], [7.738, 2.689, -7.173], [0.022, -0.006, -7.176], [6.228, 5.364, -7.172], [1.547, 2.669, -7.16], [4.671, 2.704, -7.158], [0.012, -0.003, -5.274], [6.209, -0.01, -5.268], [7.751, 2.69, -5.273], [4.658, 8.077, -5.274], [3.098, 0.01, -5.275], [4.664, 2.696, -5.266], [6.22, 5.371, -5.272], [7.759, 8.067, -5.275], [3.108, -1.794, -4.694], [4.657, 0.898, -4.681], [6.212, 3.588, -4.668], [7.765, 6.277, -4.678], [1.552, 0.894, -4.668], [3.103, 3.586, -4.68], [4.659, 6.276, -4.694], [6.211, 8.965, -4.679], [3.106, -1.793, -2.781], [4.659, 0.897, -2.781], [6.212, 3.586, -2.781], [7.765, 6.276, -2.781], [1.553, 0.897, -2.781], [3.106, 3.586, -2.781], [4.659, 6.276, -2.781], [6.212, 8.966, -2.781], [0.0, 0.0, -2.193], [6.212, 0.0, -2.193], [7.765, 2.69, -2.193], [4.659, 8.069, -2.193], [3.106, 0.0, -2.193], [4.659, 2.69, -2.193], [6.212, 5.38, -2.193], [7.765, 8.069, -2.193], [0.0, 0.0, -0.294], [6.212, 0.0, -0.294], [7.765, 2.69, -0.294], [4.659, 8.069, -0.294], [3.106, 0.0, -0.294], [4.659, 2.69, -0.294], [6.212, 5.38, -0.294], [7.765, 8.069, -0.294], [3.106, -1.793, 0.294], [4.659, 0.897, 0.294], [6.212, 3.586, 0.294], [7.765, 6.276, 0.294], [1.553, 0.897, 0.294], [3.106, 3.586, 0.294], [4.659, 6.276, 0.294], [6.212, 8.966, 0.294], [3.106, -1.793, 2.193], [4.659, 0.897, 2.193], [6.212, 3.586, 2.193], [7.765, 6.276, 2.193], [1.553, 0.897, 2.193], [3.106, 3.586, 2.193], [4.659, 6.276, 2.193], [6.212, 8.966, 2.193], [0.0, 0.0, 2.781], [6.212, 0.0, 2.781], [7.765, 2.69, 2.781], [4.659, 8.069, 2.781], [3.106, 0.0, 2.781], [4.659, 2.69, 2.781], [6.212, 5.38, 2.781], [7.765, 8.069, 2.781], [0.003, 0.004, 4.686], [6.212, -0.012, 4.684], [7.769, 2.684, 4.666], [4.663, 8.074, 4.682], [3.103, -0.009, 4.685], [4.658, 2.682, 4.68], [6.218, 5.379, 4.668], [7.773, 8.075, 4.688], [3.115, -1.795, 5.304], [4.656, 0.883, 5.266], [6.219, 3.583, 5.247], [7.764, 6.279, 5.27], [1.557, 0.885, 5.299], [3.103, 3.586, 5.263], [4.664, 6.272, 5.249], [6.218, 8.974, 5.273], [4.673, 6.26, 7.134], [6.232, 3.58, 7.13], [3.097, 3.59, 7.159], [4.647, 0.865, 7.16], [7.754, 6.283, 7.17], [6.226, 8.991, 7.17], [1.559, 0.874, 7.218], [3.125, -1.79, 7.228], [4.669, 2.679, 7.682], [4.668, 8.062, 7.695], [3.123, 5.39, 7.747], [6.209, 5.355, 7.748], [6.208, -0.004, 7.754], [7.758, 8.078, 7.768], [3.117, -0.0, 7.841], [10.879, 8.06, 7.852], [4.673, 2.675, 9.52], [4.643, 8.04, 9.539], [6.2, -0.026, 9.648], [7.771, 8.098, 9.665], [3.182, 5.432, 9.658], [6.199, 5.284, 9.66], [3.113, 0.005, 9.806], [4.661, -2.683, 9.823], [3.117, 3.609, 10.135], [7.741, 6.256, 10.144], [6.206, 3.515, 10.265], [4.719, 6.295, 10.266], [4.697, 0.952, 10.302], [6.135, 8.909, 10.34], [9.287, 8.953, 10.322], [1.572, 0.939, 10.343], [6.294, 1.837, 11.669], [6.255, 7.099, 11.664], [8.656, 6.131, 11.966], [3.875, 3.178, 11.951], [8.998, 8.463, 12.302], [1.921, 1.531, 12.301], [4.603, 0.538, 12.507], [6.528, 9.248, 12.541], [4.388, 5.651, 12.56], [6.63, 4.209, 12.615], [7.042, 6.504, 13.821], [2.549, 4.146, 13.811], [0.393, 0.65, 13.775], [2.772, -0.6, 13.797], [4.957, 2.857, 13.951], [4.679, 7.697, 13.929], [3.032, 1.5, 14.904], [7.218, 8.753, 14.966], [5.147, 5.141, 15.078], [5.357, 0.145, 14.975], [9.542, 7.383, 14.846], [7.458, 3.762, 15.06], [1.244, 0.181, 16.17], [5.416, 7.362, 16.208], [3.307, 3.737, 16.169], [3.575, -1.16, 16.185], [7.754, 6.022, 16.159], [5.656, 2.418, 16.18], [5.646, 9.604, 17.358], [3.594, 6.02, 17.408], [1.496, 2.414, 17.36], [7.976, 8.262, 17.342], [5.915, 4.66, 17.419], [3.824, 1.064, 17.363], [8.501, 5.578, 18.582], [6.432, 1.966, 18.57], [4.371, -1.613, 18.555], [6.181, 6.924, 18.578], [4.091, 3.294, 18.576], [2.023, -0.283, 18.559], [6.673, 4.25, 19.75], [4.627, 0.648, 19.714], [8.75, 7.768, 19.728], [4.384, 5.587, 19.762], [2.282, 1.958, 19.706], [6.398, 9.153, 19.742]]}}], "notes_on_the_results": {"notes": ["the search could add or remove atoms at the chemical potentials given, as if from a reservoir, and the interface energy includes what that gained; had the two crystals been their only source, with pure elements left over, the same cells would give 2.31 J/m², or less if those elements reacted in turn"]}, "run_times": ["structure search with the learned potential PET-MAD, 5 runs (134 to 222 atoms): 725 to 1,202 s each on 16 vCPUs (AMD EPYC).", "r²SCAN relaxation in our DFT code, 4 runs (134 to 222 atoms): 248 to 471 s each on 16 vCPUs (AMD EPYC, Intel Xeon).", "r²SCAN single point in our DFT code (134 atoms): 1,305 s on 16 vCPUs (AMD EPYC).", "r²SCAN single point in our DFT code, 3 runs (165 to 222 atoms): 134 to 723 s each on 16 vCPUs (AMD EPYC, Intel Xeon)."]}